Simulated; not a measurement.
{"formula": "K2LiGdCl6", "space_group": "Fm-3m", "property": "magnetic ground state among collinear orders", "method": {"name": "r²SCAN+rVV10", "program": "dft", "known_error": "On compounds whose moments are Gd's in our tests, it told rightly whether a magnet has a net moment or is an antiferromagnet in 74 of 88, and gave a net moment to 14 of the 68 antiferromagnets. Its competing phases and elements may have used any of our builds. Put on one zero, their energies agreed within 0.13 meV per atom in nine of ten, but about one magnetic run in fifty ended in another state."}, "notes": ["The moments are spins alone, and a site's is that within a sphere whose radius is about 0.4 of its atom's shortest bond.", "The gap of a halide in r²SCAN+rVV10 is typically 25 to 35% too narrow, by our tests."], "caution": "Some of these results are doubtful; see the notes after them.", "values": {"magnetic_order": "ferromagnetic", "kind_of_order_is_decided_in_this_method": false, "net_moment_μB_per_formula_unit": 7.0, "magnetisation_T": 0.3, "site_moments_μB": {"Gd": 6.93}, "list_of_orders": [{"order": "spins opposed in 2/3 of the Gd–Gd pairs at 7.24 Å", "energy_meV_per_magnetic_atom": -0.1}, {"order": "spins opposed in half of the Gd–Gd pairs at 7.24 Å", "energy_meV_per_magnetic_atom": 0.0}, {"order": "parallel spins", "energy_meV_per_magnetic_atom": 0}]}, "structure": {"cell": {"a": 10.24}, "sites": [["K", "8c", 0.25, 0.25, 0.25], ["Li", "4a", 0, 0, 0], ["Gd", "4b", 0.5, 0.5, 0.5], ["Cl", "24e", 0.2432, 0, 0]], "relaxed_in": "r²SCAN+rVV10", "starting_structure": "a calculated one from the Alexandria database"}, "ground_state": {"method": "r²SCAN+rVV10", "program": "dft", "energy_above_hull_meV_per_atom": 62}, "notes_on_the_results": {"notes": ["By their coarse meshes of k-points, the list's energies can be several meV off.", "The magnetic order is undecided, since the lowest states are too close to rank with confidence. One of them has opposed spins and no net moment, and the values are for another. The spins lie 7.2 Å or more apart and hardly couple, so they would be paramagnetic at all but the lowest temperatures.", "No state is clearly lower than this one, of those found from three collinear starts. The list's distances and energies, per Gd, are from rougher runs with fewer k-points, on the structure relaxed from parallel spins. With the full k-points, and relaxed only where that promised a gain, the best other state lies 0.1 meV per Gd lower. That is so slight that parallel spins are shown by convention."]}}